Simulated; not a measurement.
{"formula": "C8H12O6P2", "space_group": "P2_1/c", "property": "Bader charges", "method": {"name": "r²SCAN+rVV10, with Bader's analysis of the density", "program": "our DFT code", "known_error": "In our tests on over 100 crystals, our DFT code's and VASP's mean charges of an element differed by 0.01 e in the median, and by about 0.3 e at most, in perchlorates, where our DFT code's match a calculation with all the electrons."}, "notes": ["Sites are numbered by element in the order of the structure's list, and are given only where an element's atoms differ by 0.05 e or more.", "A Bader charge is not an oxidation state: in a salt it's usually smaller, and in an alloy it also counts how the atoms share the space.", "Our own script averages the atoms' charges, and gives any maximum of the density on a bond between two like atoms of a non-metal or metalloid to those atoms.", "The remaining notes are on the crystal's structure and ground state.", "In a crystal of molecules, the gap in r²SCAN+rVV10 was typically 35 to 45% narrower than by G₀W₀ in our tests."], "structure": {"cell": {"a": 8.469, "b": 7.557, "c": 9.314, "beta": 119.47}, "sites": [["C", "4e", 0.0803, 0.1346, 0.1147], ["C", "4e", 0.0838, 0.5635, 0.412], ["C", "4e", 0.1633, 0.0719, 0.0279], ["C", "4e", 0.1759, 0.6337, 0.3206], ["H", "4e", 0.0822, 0.7075, 0.2102], ["H", "4e", 0.145, 0.2385, 0.2054], ["H", "4e", 0.2353, 0.5275, 0.283], ["H", "4e", 0.2913, 0.1285, 0.051], ["H", "4e", 0.3656, 0.0318, 0.5479], ["H", "4e", 0.4679, 0.6755, 0.6996], ["P", "4e", 0.3613, 0.7231, 0.9466], ["O", "4e", 0.2753, 0.5668, -0.0049], ["O", "4e", 0.4649, 0.6637, 0.8623], ["O", "4e", 0.4973, 0.6763, 0.607]], "relaxed_in": "r²SCAN+rVV10", "starting_structure": "a measured one from the Crystallography Open Database"}, "values": {"mean_charges_e": {"C": -0.2, "H": 0.27, "P": 3.64, "O": -1.49}, "charges_of_unlike_sites_e": {"C1": -0.03, "C2": -0.03, "C3": -0.05, "C4": -0.71, "H1": 0.09, "H2": 0.06, "H3": 0.09, "H4": 0.08, "H5": 0.66, "H6": 0.68, "O1": -1.46, "O2": -1.53, "O3": -1.48}, "mean_basin_volumes_Å3": {"C": 10.8, "H": 4.6, "P": 3.5, "O": 17.8}}, "ground_state": {"method": "r²SCAN+rVV10", "program": "our DFT code", "energy_above_hull_meV_per_atom": 65, "magnetic_order": "none"}, "run_times": {"this_property": ["Our DFT code, r²SCAN+rVV10 single point with Bader charges (56 atoms, 100 k-points): 45 s on 16 vCPUs (AMD EPYC)."]}}